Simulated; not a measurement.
{"formula": "TiMnRhSi", "space_group": "F-43m", "property": "band gap under pressure", "method": {"name": "r²SCAN, from cells of slightly less and more volume with the shape and atoms relaxed, at 0 K", "program": "dft", "known_error": "In our tests of r²SCAN on nine mostly stiff crystals without moments, the gap's dE/d ln V was on average 1.0 eV from the measured one and its dE/dP 7 meV per GPa, though a soft crystal's error per GPa can be many times that."}, "notes": ["The remaining notes are on the crystal's structure and ground state.", "In an intermetallic compound, boride, carbide or silicide of a transition metal, the gap in r²SCAN can be too wide as well as too narrow."], "values": {"gap_slope_with_pressure_meV_per_GPa": -4.4, "gap_slope_with_log_volume_eV": 1.04, "least_direct_gap_slope_with_log_volume_eV": -1.16, "hydrostatic_bulk_modulus_GPa": 240}, "structure": {"cell": {"a": 5.856}, "sites": [["Ti", "4a", 0, 0, 0], ["Mn", "4c", 0.25, 0.25, 0.25], ["Rh", "4d", 0.75, 0.75, 0.75], ["Si", "4b", 0.5, 0.5, 0.5]], "relaxed_in": "r²SCAN", "starting_structure": "a calculated one from the Open Quantum Materials Database"}, "ground_state": {"method": "r²SCAN", "program": "dft", "energy_above_hull_meV_per_atom": 65, "band_gap_eV": 0.62, "magnetic_order": "none"}, "notes_on_the_results": {"notes": ["With 2% less and more volume (steps of 0.02 in ln V), and the shape and atoms relaxed, the pressure changes by +5.01 and −4.58 GPa, which is a bulk modulus of 240 GPa.", "The r²SCAN gap changes by −22 meV when squeezed and by +20 meV when stretched, so dE/d ln V is 1.04 eV and dE/dP is −4.4 meV per GPa.", "The least direct gap changes by +23 meV when squeezed and by −23 meV when stretched, so its dE/d ln V is −1.16 eV and its dE/dP is 4.8 meV per GPa."]}, "run_times": {"this_property": ["r²SCAN relaxation in a fixed cell, 3 runs (4 atoms, 9×9×9 k-mesh, 1 step): 5 to 7 s each on 4 vCPUs (AMD EPYC), summing to 18 s.", "r²SCAN single point with band energies, 3 runs (4 atoms, 432 k-points, bands at 33 k-points): 4 to 5 s each on 4 vCPUs (AMD EPYC), summing to 14 s.", "Together these used 2.1 vCPU-minutes."]}}